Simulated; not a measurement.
{"material": "amorphous Si₉₅Al₅ oxynitride with 50% N", "family": "silicate glasses and oxynitrides", "design": {"base": "Si", "second": "Al", "second_percent": 5, "third": null, "third_percent": 0, "fourth": null, "fourth_percent": 0, "nitrogen": 50}, "nominal_atomic_percent": {"Al": 1.94, "N": 30.62, "O": 30.62, "Si": 36.82}, "method": "The learned potential PET-MAD-S 1.6 cooled 6 melts of about 98 atoms (starting temperature 4000 to 4300 K) at 87 to 94 K/ps, with its pressure corrected to DFT's, to 45% of their starting temperature, and then to 300 K in a few ps. r²SCAN+rVV10 then relaxed each glass's atoms and volume at 0 K. Springs kept the hot anions from pairing. So fast a quench leaves more disorder than a real glass has, and the composition may really crystallise or unmix. VASP then calculated the cells in r²SCAN+rVV10 at one k-point, without spin. A cell counts as relaxed if no force is over 0.15 eV/Å. A learned potential proposes how the ions follow a strain or a field, and directions in which it slides are pinned. That can leave one cell's modulus a fifth too high. The moduli are Voigt's averages, an upper bound. Neighbours are counted within 1.32 times the cation's usual distance to its three nearest anions, and their means are over the cations. The mean bond length averages each kind of bond's median. The formation energy is from the elements' crystals and molecules, whose runs had their own cutoff and k-meshes, with no correction. The electrons' responses are plain r²SCAN's. The spectrum is of independent electrons on a finer mesh, with the empty bands raised by HSE06's shift. Tauc's line is fitted where α is 30,000 to 200,000 per cm, and no gap is given where it ends well below the cells' lowest transitions. The index is at 633 nm, from ε∞ in a finite field, with that spectrum's dispersion.", "check_against_measurements": {"summary": "Against measurements on dense films and bulk glasses of oxides and oxynitrides, this method's mean error, and its root-mean-square error in a change, were: density 1% low and 5% (45 cases); Young's modulus 18% low and 21% (29 cases); index 1% high and 3% (34 cases); dielectric constant κ 3% low and 37% (76 cases); Tauc gap 13% low and 23% (31 cases, and 1 with no value). Over amorphous materials of all sorts, they were 1% high and 2% for 50 bond lengths, and 1% high and 13% for 53 coordination numbers. No formation energy or thermal conductivity was compared.", "properties": {"density": {"bar": "met", "least_change_taken_as_resolved": "12%"}, "Young's modulus": {"bar": "missed, with an error in a change of 21% (23% among films), against a bar of 11% and 64% for predicting no change", "least_change_taken_as_resolved": "26%"}, "refractive index": {"bar": "missed, with an error in a change of 4.1% among films, against a bar of 3.5% and 19% for predicting no change", "least_change_taken_as_resolved": "7%"}, "dielectric constant κ": {"bar": "missed, with an error in a change of 37% (45% among films), against a bar of 15% and 90% for predicting no change", "least_change_taken_as_resolved": "57%"}, "Tauc gap": {"bar": "missed, with an error in a change of 23%, against a bar of 9% and 39% for predicting no change", "least_change_taken_as_resolved": "26%"}, "mean bond length": {"bar": "missed, with an error in a change of 2.7% among films, against a bar of 2% and 22% for predicting no change", "least_change_taken_as_resolved": "4%"}, "mean coordination number": {"bar": "missed, with an error in a change of 13% (15% among films), against a bar of 10% and 69% for predicting no change", "least_change_taken_as_resolved": "17%"}}}, "density_g_per_cm3": {"mean": 2.798, "standard_error": 0.047, "cells": 6}, "youngs_modulus_gpa": {"mean": 167.387, "standard_error": 7.558, "cells": 6}, "refractive_index": {"mean": 1.773, "standard_error": 0.008, "cells": 4}, "static_dielectric_constant": {"mean": 6.599, "standard_error": 0.23, "cells": 4}, "tauc_gap_ev": {"mean": 5.062, "standard_error": 0.277, "cells": 4}, "mean_coordination": {"mean": 4.018, "standard_error": 0.009, "cells": 6}, "mean_bond_length_angstrom": {"mean": 1.702, "standard_error": 0.002, "cells": 6}, "formation_energy_ev_per_atom": {"mean": -1.905, "standard_error": 0.007, "cells": 6}, "reuss_lower_bound_on_youngs_modulus_gpa": 157.875, "neighbours": {"Al": {"N": {"number": 2.417, "median_distance_angstrom": 1.894}, "O": {"number": 1.917, "median_distance_angstrom": 1.765}}, "N": {"Al": {"number": 0.161, "median_distance_angstrom": 1.894}, "Si": {"number": 2.833, "median_distance_angstrom": 1.736}}, "O": {"Al": {"number": 0.128, "median_distance_angstrom": 1.765}, "Si": {"number": 1.967, "median_distance_angstrom": 1.632}}, "Si": {"N": {"number": 2.361, "median_distance_angstrom": 1.736}, "O": {"number": 1.639, "median_distance_angstrom": 1.632}}}, "spectrum": {"note": "Near and below the gap it includes the defect states that so fast a quench leaves.", "photon_energy_ev": [4.1, 4.6, 5.1, 5.6, 6.1, 6.6, 7.1, 7.6, 8.1], "epsilon_2": [0.006, 0.025, 0.074, 0.129, 0.267, 0.437, 0.781, 1.25, 1.719]}, "notes_on_the_results": {"remarks": ["HSE06's highest filled and lowest empty levels at Γ, which may be a defect's, lie 2.86, 3.12, 5.01, 4.51 eV apart in the cells. It puts the six levels on each side of the gap 0.96 eV further apart, on average, than r²SCAN does.", "Tauc's line is fitted to the cells' mean r²SCAN spectrum of independent electrons, raised by that much, where α is 30,000 to 200,000 cm⁻¹. α first reaches 10,000 cm⁻¹ at 5.10 eV and 100,000 cm⁻¹ at 6.85 eV.", "The cells' own indices are 1.781, 1.754, 1.789, 1.766, and those cells' mean density is 2.737 g/cm³."]}, "run_times": ["melt and quench on the learned potential PET-MAD-S 1.6 (with VASP's single points, to correct its pressure), 6 runs (98 atoms): 2,689 to 7,415 s each on 4 vCPUs (AMD EPYC, Intel Xeon).", "r²SCAN+rVV10 relaxation in VASP, 6 runs (98 atoms): 260 to 406 s each on 16 vCPUs (AMD EPYC).", "r²SCAN response to a field in VASP, 4 runs (98 atoms): 749 to 1,140 s each on 16 vCPUs (AMD EPYC).", "r²SCAN+rVV10 force constants in VASP, 4 runs (98 atoms): 375 to 517 s each on 16 vCPUs (AMD EPYC).", "r²SCAN+rVV10 elastic constants in VASP, 6 runs (98 atoms): 522 to 880 s each on 16 vCPUs (AMD EPYC, Intel Xeon).", "HSE06 levels in VASP, 4 runs (98 atoms): 90 to 146 s each on 16 vCPUs (AMD EPYC, Intel Xeon).", "r²SCAN optical spectrum in VASP, 4 runs (98 atoms): 305 to 1,321 s each on 16 vCPUs (AMD EPYC, Intel Xeon)."]}